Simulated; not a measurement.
{"film": "amorphous In–Ga–Zn oxide (In:Ga:Zn = 1:3:2)", "defect": "an oxygen vacancy", "method": "Plane-wave PAW DFT in VASP 6.6.1, with the potentials In_d, Ga_d_GW, Zn, O and H, at 450 eV, in a periodic amorphous cell of about 72 metal atoms, made self-consistent at the one k-point (¼, ¼, ¼). Each run begins with a rough one in PBEsol, which in a charged cell gives a BRMIX warning, as it starts from neutral atoms. Every run is a single point at a structure that r²SCAN relaxed in our DFT code, in a cell that a learned potential had quenched. A defect's structure is a minimum from a search about one site. It needn't be the lowest there, nor its charge the stable one. The cell has one defect for about 100 O, and a uniform background cancels any charge. Its O are matched to the perfect film's by the least movement, which also names any vacant site, and a distance from the defect is from the nearest of that site and its H. r²SCAN and LAK are meta-GGAs, and HSE06 is a screened hybrid. A shift is a core electron's binding energy, as XPS sees it, less its element's mean in the perfect cell. An initial-state shift has no hole, and is that of the depth of r²SCAN's 1s level, for the metals too. A shift with the hole comes from the cost in total energy of taking an electron from one atom's O 1s, In 3d, Ga 2p or Zn 2p shell and out of the cell, while the valence electrons relax, without spin, and the atoms and the other core electrons are held. That cost less the 1s level's depth is set against its mean over eight O, or two atoms of that metal, drawn at random from the perfect cell, and the difference is added to the initial-state shift. A defect's cell is aligned with the perfect one on the levels of the half of the atoms that lie furthest from the defect. The atoms described are any hydroxyl's O, the nearest metal to any H on metal and, where electrons are trapped, the nearby metal or pair of metals whose spheres gain most s electrons in r²SCAN. Beside an H, those must also match the metals that hold the electrons in our DFT code. If that leaves no O or no metal, the most changed one is added, which is that within 4 Å whose 1s level the defect moves most, up or down. In, Ga and Zn count as bonded to O within 2.65, 2.35 and 2.5 Å, and to H within 2.45, 2.2 and 2.25, and H to O within 1.3.", "film's_making": "The film is modelled by 8 cubic, periodic and stoichiometric cells of 168 atoms, with no surface and no hydrogen of their own. A learned potential cooled each from a melt, at 10 K/ps from 1,900 to 700 K, at no pressure. r²SCAN relaxed the cells to zero pressure, though a cube keeps a shear stress of about 1 GPa, and aged them: it put a vacancy (neutral, and +2) or a proton at each O, or a hydride beside each metal atom, relaxed, undid that and relaxed again, and kept any form that was over 0.04 eV lower with no O–O or metal–metal bond. A wider search can still find lower ones. A sputtered or ALD film isn't made so, and its structure may differ.", "known_errors": "An initial-state shift can have the wrong sign beside a defect: in our first 450 or so defects, r²SCAN's hole added 0.4 to 1.0 eV at a hydroxyl, and took 0.3 to 1.0 eV from a metal with trapped electrons, 0.2 ± 0.1 from a hydride's metal and 0.1 ± 0.2 from an O beside a vacancy. Beside a charged defect that was alone, with no free carriers, the shifts would be roughly 0.2 eV higher for each positive charge and lower for each negative one, which can be 100% of them, and that isn't added. The few drawn atoms leave the zero of the shifts with a hole unsure by about 0.04 eV, or 8% of a shift of 0.5 eV. In five defects' cells, a cutoff of 600 eV or four k-points moved r²SCAN's shifts by at most 0.01 eV, or 2% of their mean size. Between gases, such shifts were within about 5% of those of PySCF with all electrons, though each metal had only two or three gases. No larger cell was tried, and no second code has repeated a film.", "lab_check": "Against hydroxyls' measured O 1s shifts in eight crystalline hydroxides and oxyhydroxides, r²SCAN's were 14% (0.16 eV) off on average, mostly too small, which passes our bar of 25%. LAK's and HSE06's were 12% off. In amorphous InGaZnO₄, ZnGa₂O₄ and ZnAl₂O₄, seven separations of O 1s from a metal's line, less the same in that metal's own oxide, were 92% (0.23 eV) off in r²SCAN, which misses that bar, though the sources themselves scatter by 0.1 to 0.3 eV. The shifts of metal–metal bonds in GaSe and InSe had the right sign and were 33% too small, but are too few for a test. No shift at a vacancy or a hydride was checked.", "series": "XPS shifts: oxygen vacancies in amorphous In–Ga–Zn oxide (In:Ga:Zn = 1:3:2)", "cell": {"name": "cell 4, site 145", "atoms_with_no_defect": "In12 Ga36 Zn24 O96", "side_Å": 12.92, "film's_density_g/cm³": 5.48}, "charge": "+2", "metals_about_the_vacant_site_in_the_perfect_film": "In2Ga", "atoms_within_4_Å_of_the_defect_or_described_below,_by_their_numbers_in_this_cell,_xyz_in_Å": "the vacant site: 0.00 0.00 0.00; O 122: -0.27 1.28 0.84; Ga 46: 1.26 0.51 1.42; Ga 16: -2.03 0.64 1.06; In 1: -0.54 2.03 -1.13; O 108: 2.42 -0.20 0.17; O 123: -0.85 -1.44 -1.78; O 113: -2.17 -1.15 0.97; O 125: -2.48 1.32 -0.58; In 4: 1.22 -1.88 -1.94; Ga 24: -2.06 -2.14 -0.58; O 158: 1.06 -0.60 2.84; O 112: 1.71 2.41 -1.28; O 148: -0.67 1.11 -2.98; Ga 38: 2.77 0.86 -1.46; O 153: 1.27 -3.04 -0.19; O 95: 1.93 -0.10 -2.75; O 116: 2.07 2.20 1.91; Ga 44: -1.46 -0.56 -3.26; O 128: -2.63 1.13 2.72", "about_this_form": ["The film doesn't go back once this defect is undone, so its changes include a lasting rearrangement."], "atoms": [{"line": "O 1s of atom 108", "is": "the most changed O within 4 Å", "neighbours_(and_how_many_O_each_metal_has)": "Ga at 1.85 Å (4 O), Ga at 1.94 Å (4 O), Ga at 1.98 Å (4 O)", "from_the_defect_Å": 2.43, "in_the_perfect_film": "Ga at 1.88 Å (4 O), Ga at 1.91 Å (4 O), Ga at 1.96 Å (5 O)", "moved_from_there_Å": 0.38, "initial-state_shift_in_r²SCAN_eV": 0.97, "of_which_the_change_from_the_perfect_film_eV": 0.87, "shift_with_the_hole_eV": {"r²SCAN": 0.9, "LAK": 0.94, "HSE06": 0.92}}, {"line": "Ga 2p of atom 46", "is": "the most changed metal within 4 Å", "neighbours": "O at 1.81, 1.81, 1.85 and 1.94 Å; nearest metal Ga at 2.99 Å", "from_the_defect_Å": 1.97, "in_the_perfect_film": "O at 1.85, 1.85, 1.96, 1.99 and 2.07 Å; nearest metal Zn at 2.88 Å", "moved_from_there_Å": 0.22, "initial-state_shift_in_r²SCAN_eV": 0.66, "of_which_the_change_from_the_perfect_film_eV": 0.45, "shift_with_the_hole_eV": {"r²SCAN": 0.69, "LAK": 0.71, "HSE06": 0.74}}], "other_atoms_within_4_Å": {"columns": "the atom (and its neighbours), its distance from the defect in Å, its initial-state shift in r²SCAN, and the change in that from the perfect film, in eV", "rows": ["O 122 (InGa2, was InGa2Zn) 1.55 0.77 0.58", "Ga 16 (4 O) 2.38 -0.10 -0.03", "In 1 (5 O, was 6 O) 2.38 0.28 0.08", "O 123 (InGa2) 2.45 0.50 0.45", "O 113 (Ga2Zn) 2.64 -0.40 0.16", "O 125 (InGa2) 2.87 -0.21 -0.34", "In 4 (5 O) 2.97 -0.08 0.00", "Ga 24 (4 O) 3.03 -0.44 0.08", "O 158 (Ga2Zn) 3.09 0.54 0.20", "O 112 (InGa2Zn) 3.22 1.08 0.11", "O 148 (InGa2) 3.25 0.35 -0.03", "Ga 38 (4 O) 3.25 0.18 0.19", "O 153 (InZn2, was InZn3) 3.30 -0.47 -0.25", "O 95 (InGaZn) 3.36 -0.35 0.02", "O 116 (Ga2Zn2) 3.57 1.25 0.57", "Ga 44 (4 O) 3.62 0.08 0.17", "O 128 (InGa2) 3.95 0.49 0.47"]}, "initial-state_shifts_in_r²SCAN_of_the_cell's_95_O": {"mean_change_from_the_perfect_film_of_the_12_within_4_Å_eV": 0.23, "greatest_eV": {"here": 1.25, "at_the_same_sites_in_the_perfect_film": 0.98}, "number_over_+0.8_eV": {"here": 4, "at_the_same_sites_in_the_perfect_film": 1}}, "rough_addition_to_the_shifts_beside_the_defect_if_it_were_alone,_with_no_background_or_free_carriers,_as_a_point_charge_in_the_film's_calculated_static_permittivity_eV": 0.46, "mean_seconds_for_one_hole_on_16_vCPUs,_with_the_last_two_starting_from_r²SCAN's_orbitals": {"the start in PBEsol": 244, "r²SCAN": 438, "LAK": 392, "HSE06": 2611}, "run_times": ["r²SCAN ground state, with core levels and field gradients, in VASP, 2 runs (167 to 168 atoms): 647 to 820 s each on 16 vCPUs (Intel Xeon).", "single points with a core hole in r²SCAN, then LAK, then HSE06, in VASP, 2 runs (167 atoms): 3,308 to 4,069 s each on 16 vCPUs (AMD EPYC, Intel Xeon).", "LAK ground state, with core levels and field gradients, in VASP (167 atoms): 783 s on 16 vCPUs (AMD EPYC).", "HSE06 ground state, with core levels and field gradients, in VASP (167 atoms): 2,870 s on 16 vCPUs (Intel Xeon)."]}